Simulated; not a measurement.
{"formula": "CsLiHgTe2", "space_group": "I-4m2", "property": "point defect", "of": {"defect": "Hg on Li's site"}, "method": {"name": "HSE06 supercell at one k-point, with the atoms held where r²SCAN+rVV10 left them after a search in PBEsol, and corrected for its size", "program": "VASP 6.6.1, with our DFT code for the band gap and the permittivities, and pydefect 0.10.1 for the correction"}, "notes": ["Charges from +1 to −1 were calculated, in a supercell of 50 atoms whose images lie 10.7 Å apart. There, at one mean-value k-point, away from Γ, VASP relaxed eight defect structures with PBEsol, and then, with r²SCAN+rVV10, the best at each charge that the defect held. A relaxation stops, often at its first step in the second functional, once it is predicted to gain under 4 meV more in the first or 8 meV in the second, and that gain is counted. One that runs out of steps may have up to 50 meV left. The size correction (after Kumagai and Oba) uses a static permittivity of 10.1 to 13.8 by axis.", "Only the nearest neighbours are listed, so longer bonds may be left out.", "A shallow level's depth isn't the hybrid's own, since the model takes its mass and permittivity from the study in r²SCAN.", "The remaining notes are on the crystal's structure and ground state.", "Without spin–orbit coupling, a narrow gap in r²SCAN+rVV10 of a compound of Sb, Te, Hg or Tl can be too wide as well as too narrow.", "With spin–orbit coupling a gap in r²SCAN+rVV10 is usually too narrow, so it needn't be nearer the real one than the gap without."], "caution": "The crystal's structure or ground state is in some doubt; see the notes after the results.", "structure": {"cell": {"a": 4.621, "c": 15.528}, "sites": [["Cs", "2a", 0, 0, 0], ["Li", "2c", 0, 0.5, 0.25], ["Hg", "2d", 0, 0.5, 0.75], ["Te", "4e", 0, 0, 0.3593]], "relaxed_in": "r²SCAN+rVV10", "starting_structure": "a guess, made by putting other elements into another crystal's structure, and relaxing or resizing it with learned potentials"}, "values": {"host_band_gap_eV": 1.5, "stable_charges": [1, 0], "further_charges_may_be_stable": true, "transition_levels": [{"charges": "+1/0", "above_valence_band_eV": 1.49, "below_conduction_band_eV": 0.01, "kind": "shallow donor"}]}, "ground_state": {"method": "r²SCAN+rVV10", "program": "our DFT code", "energy_above_hull_meV_per_atom": 0, "magnetic_order": "none"}, "notes_on_the_results": {"notes": ["VASP then ran HSE06 on four of the defect's structures and on the perfect cell, with the atoms held. Those are the states that were stable in r²SCAN or might become so, and the hybrid hasn't tested any other charge. The valence-band top is the perfect cell's highest level, moved by r²SCAN's step from its k-point to the true top, and the gap of 1.5 eV is HSE06's by our DFT code. These values leave out spin–orbit coupling, which narrows the ground state's gap by 0.22 eV.", "As the Fermi level rises through the gap, the defect's charge goes from +1 to 0. (+1/0) is shallow: no deeper state of its electron was found, and a hydrogen-like model with a calculated band mass of 0.17 free-electron masses binds it by roughly 0.015 eV. No negative state was found to be stable in the gap (but no starting structure put a second electron into the first one's distortion).", "Counting from the valence-band top, the study from r²SCAN+rVV10's energies, in the same gap, has (+1/0) at 1.46 eV. That study's energy at a charge of 0 isn't plain r²SCAN's, whose self-interaction tends to spread a carrier. The trapped electron's energy is taken from its orbital, as calculated in the same structure without that carrier. Not all of that study's levels are settled.", "At a charge of +1, it has 4 Te at 2.87 Å and 4 Hg at 3.47 Å, where Li had 4 Te at 2.87 Å and 4 Hg at 3.27 Å.", "The remaining notes are on the crystal's structure and ground state.", "Learned potentials relaxed some other structures of this formula and put them higher, and DFT didn't calculate them, so one may still be lower."], "on_the_method": {"known_error": "This sort of defect wasn't checked systematically, but donors' levels deeper than 0.1 eV were 0.3 eV from measured ones on average, and anion vacancies' 0.5 eV."}}, "run_times": {"this_property": ["Our DFT code, r²SCAN single point, 2 runs (5 atoms): 5 s (75 k-points) and 7 s (243 k-points) on 4 vCPUs (Intel Xeon).", "Our DFT code, r²SCAN single point with band energies, 3 runs (5 atoms): from 9 s (75 k-points, bands at 3 k-points) to 16 s (75 k-points, bands at 54 k-points) on 4 vCPUs (Intel Xeon), summing to 36 s.", "Our DFT code, HSE06 single point (5 atoms, 147 k-points): 51 s on 16 vCPUs (Intel Xeon).", "Our DFT code, r²SCAN DFPT Γ-point phonons, permittivity and Born charges with their ground state (5 atoms, 147 k-points, 588-point k-mesh for the density and further k-points of its own for the field's response): 61 s on 16 vCPUs (Intel Xeon).", "pydefect, finite-size charge corrections, 16 runs: 2 to 3 s each on 4 vCPUs (AMD EPYC), summing to 41 s.", "Its runs, timed or not, include those on the perfect crystal, and the semilocal search for the defect's structures."]}}